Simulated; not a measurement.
{"formula": "Lu2PbAt2", "space_group": "P-3m1", "property": "relaxed structure and formation energy", "method": {"name": "r²SCAN+rVV10", "program": "dft", "known_error": "On layered crystals in our tests, it missed measured formation enthalpies by 0.08 eV per atom and volumes by 1.9% on average."}, "notes": ["The values with spin–orbit coupling rest on a further run, with no atom moved. All the others leave it out. In our tests on four compounds of Pb, formation energies lay 0.12 eV per atom below measured enthalpies on average without the coupling, and 0.03 below with it. The states at the Fermi level that it has with the coupling are averaged over about 0.1 eV.", "The hull is built from a list of measured and predicted phases of these elements, in the same method. Most of those were relaxed by a learned potential and then loosely by DFT, which in a few left the potential's cell as it was.", "Our list of phases has no other structure of this formula, so none was compared.", "Nearly all the compounds of At from which the hull is built are copies of like elements' compounds, so a missing competing phase is likelier than usual.", "Spin–orbit coupling, left out unless a result names it, is strong in At. In our r²SCAN tests it raised four astatides' formation energies by 0.2 eV per At atom, lowered KAtF₄'s by as much, and narrowed the astatides' gaps by up to 0.9 eV.", "Astatine has no stable isotope, so this crystal is radioactive.", "Without spin–orbit coupling, the gap in r²SCAN+rVV10 of a compound of Pb, Bi or Po can be far wider than the real one, as it is in PbTe and Bi₂Te₃.", "With spin–orbit coupling a gap in r²SCAN+rVV10 is usually too narrow, so it needn't be nearer the real one than the gap without."], "caution": "Some of these results are doubtful; see the notes after them.", "structure": {"cell": {"a": 4.356, "c": 10.761}, "sites": [["Pb", "1a", 0, 0, 0], ["Lu", "2d", "1/3", "2/3", 0.1499], ["At", "2d", "1/3", "2/3", 0.6635]], "relaxed_in": "r²SCAN+rVV10", "before_relaxation": {"source": "a guess, made by putting other elements into a known structure and scaling its cell", "space_group": "P-3m1", "cell": {"a": 4.545, "c": 10.193}, "sites": [["Pb", "1a", 0, 0, 0], ["Lu", "2d", "1/3", "2/3", 0.1799], ["At", "2d", "1/3", "2/3", 0.6612]]}}, "values": {"formation_energy_eV_per_atom": -0.936, "energy_above_hull_meV_per_atom": 6, "band_gap_eV": 0.24, "gap_is_direct": false, "least_direct_gap_eV": 0.92, "density_g_per_cm3": 9.18, "volume_Å3_per_atom": 35.36, "magnetic_order": "none", "formation_energy_with_spin_orbit_eV_per_atom": -0.872, "band_gap_with_spin_orbit_eV": 0.0, "states_at_fermi_level_with_spin_orbit_per_eV_per_atom": 0.1, "dimensions_of_bonding": 2, "is_polar": false, "nearest_neighbours_Å": {"Lu–Pb": 2.99, "Lu–At": 3.22}, "neighbours": {"Pb": "6 Lu at 2.99 Å [octahedron, angles 86 to 94°]", "Lu": "3 Pb at 2.99 Å and 3 At at 3.22 Å", "At": "3 Lu at 3.22 Å"}, "lowest_mixture_of_other_formulas": [{"formula": "LuAt3", "space_group": "R-3", "share_of_atoms": 0.533, "formation_energy_eV_per_atom": -1.244, "structure_is_by_analogy": true}, {"formula": "Lu4Pb3", "space_group": "I-43d", "share_of_atoms": 0.467, "formation_energy_eV_per_atom": -0.598, "structure_is_by_analogy": true}], "energy_above_that_mixture_meV_per_atom": 6}, "notes_on_the_results": {"notes": ["DFT reaches this structure both by itself and after a learned potential has taken the relaxation's first steps. No distortion of lower symmetry was looked for, except any that an order of spins or orbitals brings, so the crystal may be unstable against one.", "With a gap as narrow as this crystal's, r²SCAN+rVV10 can put the wrong valley lowest, as it does in Ge.", "The strongest bonds, judged by their lengths, form layers, and the shortest contact between those is At–At at 4.32 Å.", "The formation energy is relative to hcp Lu (ferromagnetic in r²SCAN+rVV10, unlike the real metal; the moments lower that metal by about 25 meV per Lu atom), fcc Pb and solid At₂ (a calculated form, as the solid has never been made).", "No moments survive from a start with parallel spins.", "The band gap is indirect, from Γ to M. The least direct gap lies at M.", "With spin–orbit coupling it has no gap, as the valence and conduction bands overlap by at least 0.23 eV."]}, "run_times": {"relaxation_and_ground_state": ["The learned potential PET-MAD, first guess at the structure, which DFT may not use (5 atoms): 11 s on 4 vCPUs (Intel Xeon).", "r²SCAN+rVV10 single point, 7 runs (5 atoms): from 9 s (72 k-points, light settings) to 51 s (75 k-points, spin-polarised) on 4 vCPUs, summing to 3.1 min.", "r²SCAN+rVV10 relaxation, 4 runs (5 atoms): from 64 s (81 k-points, 10 steps) to 6.7 min (144 k-points, 21 steps) on 4 vCPUs, summing to 12 min.", "r²SCAN+rVV10 single point with band energies, 2 runs (5 atoms, 144 k-points): 21 s (bands at 8 k-points) and 29 s (bands at 70 k-points) on 4 vCPUs (Intel Xeon).", "r²SCAN+rVV10+SOC single point with band energies (5 atoms, 72 k-points, bands at 8 k-points): 2.1 min on 4 vCPUs (Intel Xeon).", "r²SCAN+rVV10+SOC single point with density of states (5 atoms, 144 k-points, 1,152-point k-mesh for the density of states): 69 s on 16 vCPUs (Intel Xeon).", "Together these used 93 vCPU-minutes."]}}